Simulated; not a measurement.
{"formula": "Pb5Zr4TiO15", "space_group": "Cm", "property": "surface energy and band edges", "of": {"face": "(1 1 2)", "terminations": ["Pb (out of PbO), with ZrO2 at 0.24 Å beneath it as cut", "O (out of PbO), with Zr at 0.35 Å beneath it as cut"]}, "method": {"name": "r²SCAN on a slab", "program": "dft"}, "notes": ["The cut shares one plane's atoms unevenly between the two sides, and a face that ends in a whole plane can have very different values.", "The slab's two sides differ, so its energy and stress are their means, and any pair of numbers is in the order of the terminations.", "The slab is bare and stoichiometric. A learned potential (PET-OMat) chose its cut.", "The values leave out spin–orbit coupling.", "The remaining notes are on the crystal's structure and ground state.", "In a wide-gap oxide of Ti, V, Nb, Ta, Mo or W, the gap in r²SCAN is typically 0 to 15% below the measured edge of absorption, by our tests.", "With spin–orbit coupling a gap in r²SCAN is usually too narrow, so it needn't be nearer the real one than the gap without."], "caution": "Some of these results are doubtful; see the notes after them.", "structure": {"cell": {"a": 5.959, "b": 5.865, "c": 20.567, "beta": 90.74}, "sites": [["Pb", "2a", 0, 0, 0], ["Pb", "2a", 0.0004, 0, 0.204], ["Pb", "2a", -0.0019, 0, 0.7963], ["Pb", "2a", -0.0017, 0, 0.408], ["Pb", "2a", 0.9945, 0, 0.5936], ["Zr", "2a", 0.4425, 0, 0.704], ["Zr", "2a", 0.4457, 0, 0.315], ["Zr", "2a", 0.4443, 0, 0.9077], ["Zr", "2a", 0.4455, 0, 0.1115], ["Ti", "2a", 0.468, 0, 0.5099], ["O", "2a", 0.3956, 0, 0.6049], ["O", "2a", 0.4003, 0, 0.0126], ["O", "2a", 0.4, 0, 0.421], ["O", "2a", 0.3993, 0, 0.8088], ["O", "2a", 0.402, 0, 0.2165], ["O", "4b", 0.1554, 0.2525, 0.5147], ["O", "4b", 0.1613, 0.2368, 0.7122], ["O", "4b", 0.1637, 0.2364, 0.1196], ["O", "4b", 0.1655, 0.2375, 0.3231], ["O", "4b", 0.1624, 0.2363, 0.9157]], "relaxed_in": "r²SCAN", "starting_structure": "a calculated one from the Materials Project", "slab": {"atoms": 125, "thickness_A": 19.3, "surface_cell": {"a": 4.18, "b": 22.27, "gamma": 89.2}}}, "values": {"mean_surface_energy_J_per_m2": null, "ionisation_energy_eV": null, "electron_affinity_eV": null}, "ground_state": {"method": "r²SCAN", "program": "dft", "energy_above_hull_meV_per_atom": 34, "magnetic_order": "none"}, "notes_on_the_results": {"notes": ["As cut, the slab has an electric field inside, from a polar cut or from charge that passes between its sides, and it wasn't relaxed. Another termination of this face needn't have one. Such a field tilts a slab's levels, and makes its energy depend on its thickness. So its figures are unreliable, and none is given as a value.", "The cut breaks 6.4 Zr–O (2.03 to 2.20 Å), 5.4 Pb–O (2.40 to 2.43 Å) and 1.1 Ti–O (2.38 Å) bonds per nm², besides 15.0 Pb–O (2.80 to 3.06 Å) contacts, for the two new faces together."], "on_the_method": {"known_error": "None applies, since it gives no value."}}, "run_times": {"this_property": ["The learned potential PET-OMat, first guess at the structure, which DFT may not use (25 atoms): 12 s on 4 vCPUs (Intel Xeon).", "The learned potential PET-OMat, screening and relaxations of candidate slabs, 6 runs (at most 128 atoms): from 95 s (1 face) to 7.2 min (14 faces) on 16 vCPUs, summing to 18 min.", "r²SCAN single point, 29 runs: from 18 s (50 atoms, 32 k-points) to 11 min (125 atoms, 39 k-points, cell with vacuum) on 16 vCPUs (AMD EPYC), summing to 2.0 h.", "r²SCAN single point, 3 runs (25 atoms): from 27 s (50 k-points) to 37 s (35 k-points) on 4 vCPUs (AMD EPYC), summing to 1.7 min.", "r²SCAN single point, 3 runs (25 atoms, 30 k-points): 18 to 27 s each on 4 vCPUs, summing to 66 s.", "r²SCAN single point with band energies (25 atoms, 25 k-points, bands at 1 k-point): 18 s on 4 vCPUs (AMD EPYC).", "HSE06 single point with band energies (25 atoms, 25 k-points, bands at 4 k-points): 48 s on 16 vCPUs (AMD EPYC).", "Together these used 37 vCPU-hours.", "These runs were for 12 cuts of its faces together."]}}